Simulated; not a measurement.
{"formula": "IrAs3", "space_group": "Im-3", "property": "the elastic constants, and the bulk, shear and Young's moduli", "method": {"name": "small strains, starting from the crystal as relaxed in rev-vdW-DF2", "program": "VASP 6.6.1", "run_in": "rev-vdW-DF2", "as_run": ["VASP strained the relaxed crystal, in rev-vdW-DF2."], "in_general": "The cell is strained slightly along each independent direction, its atoms are relaxed, and the elastic constants are read from the stresses, in the ground state's own method and magnetic order. The moduli are Hill's means for a dense polycrystal at 0 K. They say how a perfect crystal gives at first, and nothing of when it yields or breaks. Our DFT code, VASP or ABINIT gives the forces and stresses, and our own scripts fit the constants to them. Outside our DFT code they also relax the atoms, and they correct VASP's stress for its cutoff."}, "notes": ["VASP strained the relaxed crystal, in rev-vdW-DF2."], "structure": {"cell": {"a": 8.551}, "sites": [["Ir", "8c", 0.25, 0.25, 0.25], ["As", "24g", 0, 0.1457, 0.3476]], "relaxed_in": "rev-vdW-DF2", "starting_structure": "a measured one from the Crystallography Open Database"}, "values": {"bulk_modulus_in_GPa": 133, "shear_modulus_in_GPa": 86, "Young's_modulus_in_GPa": 212}, "notes_on_the_results": {"notes": ["Elastic constants in GPa (atoms relaxed under strains of about 2%): C₁₁ = 259, C₁₂ = 69.9, C₄₄ = 80.6.", "A polycrystal, by Hill's mean: bulk modulus 133 GPa, shear modulus 85.8 GPa, Young's modulus 212 GPa, Poisson's ratio 0.23."]}, "run_times": {"this_calculation": ["The learned potential PET-OMat, finite-difference Hessian to precondition DFT's relaxation, 2 runs (16 atoms): 12 s each on 4 vCPUs (AMD EPYC).", "VASP, rev-vdW-DF2 relaxation in a fixed cell for the elastic constants, 2 runs (16 atoms, 8×8×8 k-mesh, 3 steps): 18 to 27 min each on 32 vCPUs.", "Together these used 24 vCPU-hours."]}}